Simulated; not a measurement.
{"formula": "CuV2S4", "space_group": "C2/m", "property": "relaxed structure and ground state", "method": {"name": "PBE+U (U = 2.4 eV on V)", "program": "dft", "in_general": "The crystal is relaxed with density functional theory in a plane-wave PAW code, using PBE+U, with spin. That is PBE, a GGA functional, with Dudarev's U of 2.4 eV on V, 2.8 eV on Cr, 3.9 eV on Mn, 3.5 eV on Fe, 3.32 eV on Co, 6.2 eV on Ni, 4.38 eV on Mo and 6.2 eV on W. DFT starts from a learned potential's guess (PET-MAD or PET-OMat) where that lies near the starting structure, and from the starting structure too where the guess goes far. A few collinear magnetic orders are tried wherever a moment survives, and the relaxation keeps the starting symmetry unless such an order, or an order of the orbitals, lowers it. All this is at 0 K, for perfectly ordered crystals, without zero-point energy, spin–orbit coupling or long-range dispersion forces. Each U acts on the metal's d orbitals, made orthogonal to its neighbours' orbitals. The values are those that Wang et al. use (2021, Sci. Rep. 11, 15496), but we refitted V's, Cr's and Fe's to measured enthalpies, since theirs act on other orbitals and are too strong on these. With a U the d electrons can settle in several states. So where a magnetic ion's electrons have a choice of orbitals, or a magnet has little or no gap, the DFT code searches for the lowest state within the cell. Where its orbitals have less symmetry than the crystal, the atoms are free to follow.", "caveats": ["The U was chosen for oxides and halides, and favours moments. In our tests of r²SCAN+U the alloy FeAl, which has no magnetic order, got 2.7 μB on Fe."]}, "notes": ["The U was chosen for oxides and halides, and favours moments. In our tests of r²SCAN+U the alloy FeAl, which has no magnetic order, got 2.7 μB on Fe."], "structure": {"cell": {"a": 12.255, "b": 7.061, "c": 7.075, "beta": 124.87}, "sites": [["Cu", "4i", 0.3744, 0, 0.6242], ["V", "2a", 0, 0, 0], ["V", "2c", 0, 0, 0.5], ["V", "4e", 0.25, 0.25, 0], ["S", "4i", 0.243, 0, 0.2323], ["S", "4i", 0.2441, 0, 0.7566], ["S", "8j", 0.0069, 0.2384, 0.7563]], "relaxed_in": "PBE+U (U = 2.4 eV on V)", "starting_structure": "a calculated one from the Materials Project", "before_relaxation": {"space_group": "Fd-3m", "origin_choice": 2, "cell": {"a": 9.872}, "sites": [["Cu", "8a", 0.125, 0.125, 0.125], ["V", "16d", 0.5, 0.5, 0.5], ["S", "32e", 0.2561, 0.2561, 0.2561]]}}, "values": {"volume_Å3_per_atom": 17.94, "density_g_per_cm3": 3.88, "band_gap_eV": 0.0, "magnetic_order": "ferromagnetic", "net_spin_moment_μB_per_formula_unit": 3.14, "largest_atomic_spin_moment_μB": 1.7}, "notes_on_the_results": {"notes": ["Relaxed CuV₂S₄: space group C2/m, which is within 0.1 Å of space group Fd-3m, 14 atoms in the primitive cell, 17.94 Å³ per atom, 3.88 g/cm³", "The crystal began in space group Fd-3m with 14 atoms in the primitive cell, and lost some of that symmetry.", "Neighbours: Cu has 4 S (1 at 2.27 and 3 at 2.28 Å) [CuS₄ tetrahedron]. V1, V2 and V3 have 6 S at 2.44 to 2.46 Å [VS₆ octahedron, angles 87 to 93°]. S1, S2 and S3 have 1 Cu at 2.27 to 2.28 Å and 3 V at 2.44 to 2.46 Å. The shortest V–V distance is 3.53 Å.", "Formation energy: not given, since in PBE+U it is measured from an energy of V fitted to oxides and halides, which may not hold here. In our tests in r²SCAN+U such fitted energies put FeS₂, MoS₂, VN, WC and NiAl 0.3 to 0.6 eV per atom above their measured enthalpies.", "Energy above competing phases: not given, for the same reason.", "Magnetism: ferromagnetic, with a net moment of 3.14 μB per formula unit (μ₀M = 0.292 T). The moments within atomic spheres, whose radii are about 0.4 of each atom's shortest bond and so grow with it, are Cu −0.18, V3 1.70, V1 1.69, V2 1.69, S3 −0.13, S2 −0.13, S1 −0.13 μB.", "This is the lowest state found from 16 collinear starts. On the structure relaxed from parallel spins, rougher runs with fewer k-points give the states these energies in meV per V, by the share of pairs that are opposed: parallel, 0; all of V3–V3 at 3.53 Å, half of V1–V3 at 3.54 Å and none of V1–V2 at 3.54 Å, +9.8; none of V3–V3 at 3.53 Å, all of V1–V3 at 3.54 Å and all of V1–V2 at 3.54 Å, +19.6. With each relaxed and with the full k-points, the best other state lies 6.6 meV per V higher. The list leaves out further states, from +23 up.", "Occupations of the d shells' natural orbitals, out of 1 for each spin, with U = 2.4 eV on V: V3, majority 0.93, 0.92, 0.40 × 2, 0.16 and minority 0.28 × 2, 0.09, 0.07 × 2; V1, majority 0.91 × 2, 0.41, 0.40, 0.17 and minority 0.28 × 2, 0.09, 0.07 × 2; V2, majority 0.93, 0.89, 0.42, 0.39, 0.17 and minority 0.29, 0.27, 0.09, 0.07 × 2.", "These electrons may settle in several states, and this is the lowest that a search found in this cell. Their orbitals have less symmetry than the starting structure, and the atoms were free to follow. A run that starts from free atoms' orbitals, with high parallel spins, ends instead in another metallic state. That lies 19 meV per atom above the lowest state that a search of the orbitals finds, with both on a starting guess that a learned potential had relaxed and DFT hadn't.", "Band gap (PBE+U): none, so it is a metal. The density of states at the Fermi level, averaged over about 0.1 eV, is 0.50 per eV per atom. Its spin polarisation is 70%, in favour of the majority spin. It isn't a half-metal: the minority spin has a gap of 0.91 eV, but the Fermi level lies 0.27 eV below it."], "on_the_method": {"caveats": ["Formation energy: not given, since in PBE+U it is measured from an energy of V fitted to oxides and halides, which may not hold here. In our tests in r²SCAN+U such fitted energies put FeS₂, MoS₂, VN, WC and NiAl 0.3 to 0.6 eV per atom above their measured enthalpies."]}}, "run_times": {"this_calculation": ["PBE+U single point, 2 runs (14 atoms, 4×4×4 k-mesh, spin-polarised): 16 to 32 s each on 4 vCPUs (Intel Xeon).", "PBE+U search for the lowest filling of the orbitals, 3 runs (14 atoms, spin-polarised, light settings): from 21 s to 5.6 min (both of those: 2×2×2 k-mesh) on 4 vCPUs (Intel Xeon), summing to 7.8 min.", "PBE+U single point, 20 runs (14 atoms): from 13 s (5×5×5 k-mesh, light settings) to 52 s (48 k-points, spin-polarised) on 4 vCPUs (Intel Xeon), summing to 9.8 min.", "PBE+U single point, 11 runs (spin-polarised, light settings): from 12 s (14 atoms, 5×5×5 k-mesh) to 57 s (28 atoms, 64 k-points) on 16 vCPUs, summing to 6.1 min.", "PBE+U relaxation, 6 runs (14 atoms, spin-polarised): from 30 s (6×6×6 k-mesh, 6 steps) to 2.0 min (144 k-points, 4 steps) on 16 vCPUs, summing to 5.3 min.", "PBE+U single point with band energies, 2 runs (14 atoms, 7×7×7 k-mesh, spin-polarised): 12 s (bands at 5 k-points) and 31 s (bands at 271 k-points) on 16 vCPUs (AMD EPYC).", "Together these used 4.5 vCPU-hours."]}}